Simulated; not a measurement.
{"formula": "La6SiAs2Te3", "space_group": "C2/m", "property": "relaxed structure and formation energy", "method": {"name": "r²SCAN+rVV10", "program": "dft"}, "notes": ["A learned potential took the relaxation's first steps, and DFT finished it. No distortion of lower symmetry was looked for, except any that an order of spins or orbitals brings, so the crystal may be unstable against one.", "The values with spin–orbit coupling rest on a further run, with no atom moved. All the others leave it out.", "The hull is built from a list of measured and predicted phases of these elements, in the same method. Most of those were relaxed by a learned potential and then loosely by DFT, which in a few left the potential's cell as it was.", "The states at the Fermi level are averaged over about 0.1 eV.", "A label such as La1 counts that element's sites, in the structure's order.", "Our list of phases has no other structure of this formula, so none was compared."], "values": {"formation_energy_eV_per_atom": -1.739, "energy_above_hull_meV_per_atom": 1, "cohesive_energy_eV_per_atom": 5.39, "band_gap_eV": 0.0, "states_at_fermi_level_per_eV_per_atom": 0.39, "unenhanced_sommerfeld_coefficient_mJ_per_K2_per_mol_of_atoms": 0.92, "density_g_per_cm3": 6.07, "volume_Å3_per_atom": 31.76, "magnetic_order": "none", "formation_energy_with_spin_orbit_eV_per_atom": -1.737, "band_gap_with_spin_orbit_eV": 0.0, "states_at_fermi_level_with_spin_orbit_per_eV_per_atom": 0.39, "dimensions_of_bonding": 3, "is_polar": false, "nearest_neighbours_Å": {"La–Si": 3.03, "La–As": 3.05, "La–Te": 3.27}, "neighbours": {"La1": "1 Si at 3.03 Å, 2 As at 3.08 Å and 3 Te (2 at 3.28 and 1 at 3.29 Å)", "La2": "3 As at 3.05 Å and 3 Te at 3.27 Å [LaAs₃Te₃ octahedron, angles 86 to 93°]", "La3": "2 Si at 3.05 Å, 1 As at 3.09 Å and 3 Te at 3.29 Å", "Si": "6 La (2 at 3.03 and 4 at 3.05 Å) [octahedron, angles 86 to 94°]", "As": "6 La (3 at 3.05, 2 at 3.08 and 1 at 3.09 Å)", "Te1 and Te2": "6 La at 3.27 to 3.29 Å"}, "lowest_mixture_of_other_formulas": [{"formula": "La8SiAs3Te4", "space_group": "R-3m", "share_of_atoms": 0.667, "formation_energy_eV_per_atom": -1.783, "structure_is_from": "Alexandria"}, {"formula": "La4SiAsTe2", "space_group": "P2/m", "share_of_atoms": 0.333, "formation_energy_eV_per_atom": -1.653, "structure_is_from": "Alexandria"}], "energy_above_that_mixture_meV_per_atom": 1}, "structure": {"cell": {"a": 19.635, "b": 4.443, "c": 9.032, "beta": 104.65}, "sites": [["La", "4i", 0.1594, 0, 0.0955], ["La", "4i", 0.172, 0, 0.5692], ["La", "4i", 0.4952, 0, 0.7664], ["Si", "2a", 0, 0, 0], ["As", "4i", 0.3326, 0, 0.665], ["Te", "2c", 0, 0, 0.5], ["Te", "4i", 0.3323, 0, 0.1672]], "relaxed_in": "r²SCAN+rVV10", "before_relaxation": {"source": "a calculated one from the Alexandria database", "space_group": "C2/m", "cell": {"a": 19.695, "b": 4.453, "c": 9.051, "beta": 104.68}, "sites": [["La", "4i", 0.1592, 0, 0.0951], ["La", "4i", 0.172, 0, 0.5692], ["La", "4i", 0.4952, 0, 0.7669], ["Si", "2a", 0, 0, 0], ["As", "4i", 0.3326, 0, 0.6653], ["Te", "2c", 0, 0, 0.5], ["Te", "4i", 0.3323, 0, 0.1673]]}}, "notes_on_the_results": {"notes": ["Through its 2 As and 3 Te, La1 shares edges with 8 La, and corners with 9 La (La–As/Te–La 84 to 179°). Through its 3 As and 3 Te, La2 shares edges with 12 La, and corners with 6 La (La–As/Te–La 179 to 180°). Through its 1 As and 3 Te, La3 shares edges with 5 La, and corners with 10 La (La–As/Te–La 84 to 180°). That count leaves out Si.", "The formation energy is relative to double hcp La, diamond Si, grey As and trigonal Te.", "The relaxed crystal is itself among the listed phases, one from Alexandria.", "No lower state came from starting with parallel spins."], "on_the_method": {"known_error": "On compounds with a large volume per atom in our tests, it missed measured formation enthalpies by 0.06 eV per atom and volumes by 1.7% on average. Its competing phases and elements may have used any of our builds. Put on one zero, their energies agreed within 0.13 meV per atom in nine of ten, but about one magnetic run in fifty ended in another state."}}, "run_times": {"relaxation_and_ground_state": ["The learned potential PET-MAD, first guess at the structure, which DFT may not use (12 atoms): 11 s on 4 vCPUs (AMD EPYC).", "r²SCAN+rVV10 single point (12 atoms, 24 k-points, spin-polarised): 22 s on 4 vCPUs (AMD EPYC).", "r²SCAN+rVV10 single point, 4 runs (12 atoms): from 7 s (96 k-points, light settings) to 16 s (270 k-points) on 16 vCPUs (AMD EPYC), summing to 52 s.", "r²SCAN+rVV10 relaxation (12 atoms, 108 k-points, 4 steps): 16 s on 16 vCPUs (AMD EPYC).", "r²SCAN+rVV10 single point with band energies (12 atoms, 135 k-points, bands at 196 k-points): 24 s on 16 vCPUs (AMD EPYC).", "r²SCAN+rVV10 single point with density of states (12 atoms, 80 k-points, 640-point k-mesh for the density of states): 22 s on 16 vCPUs (AMD EPYC).", "r²SCAN+rVV10+SOC single point with density of states (12 atoms, 80 k-points, 640-point k-mesh for the density of states): 83 s on 16 vCPUs (AMD EPYC).", "Together these used 55 vCPU-minutes."]}}